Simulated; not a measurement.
{"title": "SiH₂Cl₂(g) → SiH₂Cl* + Cl*, at the two atoms of the upper terrace's last dimer (bare Si and bare Si) on otherwise H-covered Si(001)-2×1 with rebonded SB steps", "sort": "dissociative adsorption", "process": "epitaxy on Si from the vapour, or its doping, pretreatment or contamination", "equation": "SiH₂Cl₂(g) → SiH₂Cl* + Cl*", "surface": "H-covered Si(001)-2×1 with rebonded SB steps: a strip of the top layer, three dimers long, that repeats every eight surface spacings. The steps cross its dimer rows, and the lower terrace's first atoms are bonded to their edges. Each dangling bond bears H, except at the reacting site. The site is the two atoms of the upper terrace's last dimer (Si and Si), which are bare. What it costs to uncover a site isn't counted. In the equation, * marks a group on the surface.", "molecules": ["dichlorosilane"], "series": [{"series": "dissociative adsorption, as the site changes (reaction: SiH₂Cl₂(g) → SiH₂Cl* + Cl*; crystal: Si; face: (001)-2×1 with rebonded SB steps; cover of the other sites: H)", "what_changes": "the site", "here": "at the two atoms of the upper terrace's last dimer (bare Si and bare Si)"}, {"series": "dissociative adsorption, as the reaction changes (crystal: Si; face: (001)-2×1 with rebonded SB steps; cover of the other sites: H; at the two atoms of the upper terrace's last dimer (bare Si and bare Si))", "what_changes": "the reaction", "here": "SiH₂Cl₂(g) → SiH₂Cl* + Cl*"}], "method": {"slab": "The slab has 7 atomic layers, and was built at the bulk's r²SCAN+rVV10 lattice constants. Its lowest two layers are held, as is the underside's ending of H. The top's reconstruction and cover were chosen, and weren't tested against others. For this record DFT relaxed all but the 128 held atoms of the slab's 294 (Si₂₀₄H₉₀), in a periodic cell of 15.37 by 30.75 Å at 90° (4.73 nm²) that is 27.5 Å high.", "dft": "Plane-wave PAW DFT in our DFT code, with a cutoff of 510 eV (around which the plane waves fade out), the single k-point (0.25, 0.25), Gaussian smearing of 0.02 eV and a dipole correction. Each gas is one molecule in a box, at the same cutoff. Structures were converged on r²SCAN+rVV10's own forces, to 0.03 eV/Å unless a doubt says otherwise, by our optimiser, in which a learned potential only chooses the next point. Each energy is then a single point with a search for lower electronic states, magnetic ones included. The values in HSE06-D3(BJ), rev-vdW-DF2 and RPBE are such single points on r²SCAN+rVV10's structures, and not those methods' own minima or saddles. RPBE has no dispersion term, so can put a state that dispersion binds, as it does a large adsorbed molecule, far too high.", "search": "Paths were searched with the potential PET-MAD (PET-MAD-S 1.6, learned from r²SCAN without spin), with D3(BJ) added. From 2 choices of reacting atoms it relaxed 112 poses with the bonds half made, tried to climb from 18 of them to saddles, and drove the bonds from 10 other starts, and found 10 paths, repeats included. 4 of the lowest paths were then tried in DFT. The record gives one that runs downhill from the gas if there is one, and otherwise the lowest, preferring those without side reactions. Each saddle has a negative curvature in DFT, and was followed down on both sides. A lower path, or another reaction altogether, may exist. Any barrier between the gas and the path's start wasn't searched for in DFT.", "clusters": "A value “on a cluster” is the slab's in HSE06-D3(BJ), plus the named method's less HSE06-D3(BJ)'s on H14Cl2Si10, which is cut from each structure around the reacting atoms, with H on its 12 cut bonds. A gas is its own cluster. Those runs are our DFT code's, all-electron and scalar-relativistic, with the functionals in x2c-TZVPPall with added diffuse functions, and with no counterpoise correction. CCSD(T) is on restricted Hartree–Fock orbitals, with a frozen core and frozen natural orbitals, in x2c-TZVPPall, and MP2 adds the step to x2c-QZVPPall with diffuse functions, without extrapolating. Whatever the cluster leaves out, such as most of a molecule's binding by dispersion, stays the hybrid's. As a test of the cut, the change from r²SCAN+rVV10 to HSE06-D3(BJ) in the reaction energy differs by 0.03 eV between cluster and slab, or 1% of that value.", "zero_point_terms": "They are harmonic, from the vibrations of 11 atoms at and around the reacting bonds, with all the others held. Each is for r²SCAN+rVV10's own states, and needn't suit a method whose value is between others."}, "known_errors": ["This sort of step missed our check against measurements. Against 3 measured activation energies of hydrides' and HCl's sticking on Si(001) and Ge(001), with zero-point terms added and the lowest of our mechanisms for each, r²SCAN+rVV10 was off by 0.33 eV on average (98% of their mean size), and too low in each. On the same structures the error was 0.26 eV (77%) in HSE06-D3(BJ), 0.21 eV (62%) in rev-vdW-DF2, 0.19 eV (57%) in RPBE. An apparent activation energy of sticking is only a rough measure of the saddle's energy from the gas.", "In 94 random steps of this kind, a second search with two to four times the tries found a path more than 0.1 eV lower, or one with no barrier, in 6, where barriers averaged 1.0 eV. Six slower ones hadn't ended, and neither search can find a mechanism that wasn't among its routes.", "On our structures, mostly of non-metals, VASP's single points repeated 133 of r²SCAN+rVV10's barriers to 0.008 eV on average (1% of their mean size), and 159 reaction energies to 0.012 eV (1%). A finer k-mesh moved such values by under 0.01 eV on average (under 1%), and by 0.17 eV at most.", "Energies are electronic ones, extrapolated to no smearing, with no zero-point, thermal or entropy terms and no spin–orbit coupling. They hold for this slab and coverage, and the slab's size wasn't varied for this case."], "reacting_bonds": {"site_and_mechanism": "SiH₂Cl goes to a surface Si atom and Cl to the other", "bonds_to_form": ["Si295–Si4", "Cl296–Si3"], "bonds_to_break": ["Si295–Cl296"]}, "outcome": "One saddle was found on the path.", "values": [{"quantity": "barrier", "definition": "The energy of the saddle less that of the adsorbed complex. The path itself starts 0.04 eV above the latter, and no barrier between those two was calculated.", "eV": {"r²SCAN+rVV10": 0.1, "CCSD(T) on a cluster": 0.24, "HSE06-D3(BJ)": 0.08, "rev-vdW-DF2": 0.1, "RPBE": 0.05, "ωB97M-V on a cluster": 0.09}, "agreement": "The slab's 3 methods with dispersion span 0.02 eV.", "zero_point_term_to_add_eV": {"r²SCAN+rVV10": -0.01}}, {"quantity": "saddle's energy from the gas", "definition": "The energy of the saddle less that of the reactants apart. It's negative where the saddle lies below the gas's level.", "eV": {"r²SCAN+rVV10": -0.2, "CCSD(T) on a cluster": -0.07, "HSE06-D3(BJ)": -0.36, "rev-vdW-DF2": -0.22, "RPBE": 0.17, "ωB97M-V on a cluster": -0.32}, "agreement": "The slab's 3 methods with dispersion agree on the sign, and span 0.16 eV, or 80% of r²SCAN+rVV10's value. RPBE, without dispersion, has the opposite sign to r²SCAN+rVV10.", "zero_point_term_to_add_eV": {"r²SCAN+rVV10": 0.0}}, {"quantity": "reverse barrier", "definition": "The energy of the saddle less that of the path's end.", "eV": {"r²SCAN+rVV10": 2.08, "CCSD(T) on a cluster": 2.17, "HSE06-D3(BJ)": 2.09, "rev-vdW-DF2": 1.93, "RPBE": 1.85, "ωB97M-V on a cluster": 2.09}, "agreement": "The slab's 3 methods with dispersion span 0.16 eV, or 8% of r²SCAN+rVV10's value.", "zero_point_term_to_add_eV": {"r²SCAN+rVV10": -0.02}}, {"quantity": "largest rise", "definition": "Each method's own largest rise from one state to a later one, between the reactants and the products, among the states that it calculated. In r²SCAN+rVV10 it's from the adsorbed complex to the saddle.", "eV": {"r²SCAN+rVV10": 0.1, "CCSD(T) on a cluster": 0.24, "HSE06-D3(BJ)": 0.08, "rev-vdW-DF2": 0.1, "RPBE": 0.17, "ωB97M-V on a cluster": 0.09}, "agreement": "The slab's 3 methods with dispersion span 0.02 eV.", "zero_point_term_to_add_eV": {"r²SCAN+rVV10": -0.01}}, {"quantity": "adsorption energy", "definition": "The energy of the adsorbed complex less that of the reactants apart. It's negative where the gas binds, before it reacts. Only places near the reacting sites were searched.", "eV": {"r²SCAN+rVV10": -0.3, "CCSD(T) on a cluster": -0.31, "HSE06-D3(BJ)": -0.44, "rev-vdW-DF2": -0.32, "RPBE": 0.12, "ωB97M-V on a cluster": -0.41}, "agreement": "The slab's 3 methods with dispersion agree on the sign, and span 0.14 eV, or 47% of r²SCAN+rVV10's value. RPBE, without dispersion, has the opposite sign to r²SCAN+rVV10.", "zero_point_term_to_add_eV": {"r²SCAN+rVV10": 0.01}}, {"quantity": "reaction energy", "definition": "The energy of the path's end less that of the reactants apart. It's negative where the step releases energy. The product is the minimum in which this path ends, and may not be the lowest.", "eV": {"r²SCAN+rVV10": -2.29, "CCSD(T) on a cluster": -2.24, "HSE06-D3(BJ)": -2.45, "rev-vdW-DF2": -2.15, "RPBE": -1.68, "ωB97M-V on a cluster": -2.42}, "agreement": "The slab's 3 methods with dispersion agree on the sign, and span 0.30 eV, or 13% of r²SCAN+rVV10's value. RPBE, without dispersion, has the same sign as r²SCAN+rVV10.", "zero_point_term_to_add_eV": {"r²SCAN+rVV10": 0.02}}], "rate_constants": {"about": "log₁₀ of rates in s⁻¹ over one saddle at one site, by harmonic transition-state theory. Each takes its method's energies, and r²SCAN+rVV10's quantum vibrations of the atoms that the zero-point terms cover, with those under 50 cm⁻¹ raised to that. The spread is that of the methods with dispersion. It isn't the whole error, since tunnelling, other paths, anharmonic motion and the other atoms' entropy are left out. None is given where a barrier is too low for the theory, or from a molecule that the method binds by under 3kT. They haven't been checked against measurements, and aren't rates of growth or etching.", "tables": [{"of": "From the gas over the saddle. It's for a free site and an ideal gas at 1 Torr, and holds while adsorbed molecules mostly desorb again. None is given where they would mostly fill the site.", "rates": [{"celsius": 400, "log10_per_second": {"r²SCAN+rVV10": 2.1, "CCSD(T) on a cluster": 1.1, "HSE06-D3(BJ)": 3.3, "rev-vdW-DF2": 2.3, "RPBE": -0.7, "ωB97M-V on a cluster": 3.0}, "spread_in_decades": 2.2}, {"celsius": 600, "log10_per_second": {"r²SCAN+rVV10": 2.0, "CCSD(T) on a cluster": 1.2, "HSE06-D3(BJ)": 2.9, "rev-vdW-DF2": 2.1, "RPBE": -0.2, "ωB97M-V on a cluster": 2.7}, "spread_in_decades": 1.7}, {"celsius": 800, "log10_per_second": {"r²SCAN+rVV10": 1.9, "CCSD(T) on a cluster": 1.3, "HSE06-D3(BJ)": 2.7, "rev-vdW-DF2": 2.0, "RPBE": 0.2, "ωB97M-V on a cluster": 2.5}, "spread_in_decades": 1.4}, {"celsius": 1000, "log10_per_second": {"r²SCAN+rVV10": 1.9, "CCSD(T) on a cluster": 1.4, "HSE06-D3(BJ)": 2.6, "rev-vdW-DF2": 2.0, "RPBE": 0.5, "ωB97M-V on a cluster": 2.4}, "spread_in_decades": 1.2}]}, {"of": "From the adsorbed complex over the saddle. The molecule can desorb instead, so this doesn't rank gases by how readily they react.", "rates": [{"celsius": 400, "log10_per_second": {"r²SCAN+rVV10": 10.9, "CCSD(T) on a cluster": 9.9, "HSE06-D3(BJ)": 11.1, "rev-vdW-DF2": 10.9, "RPBE": null, "ωB97M-V on a cluster": 11.0}, "spread_in_decades": 1.2}, {"celsius": 600, "log10_per_second": {"r²SCAN+rVV10": 11.1, "CCSD(T) on a cluster": 10.3, "HSE06-D3(BJ)": 11.2, "rev-vdW-DF2": 11.1, "RPBE": null, "ωB97M-V on a cluster": 11.2}, "spread_in_decades": 0.9}, {"celsius": 800, "log10_per_second": {"r²SCAN+rVV10": 11.2, "CCSD(T) on a cluster": 10.5, "HSE06-D3(BJ)": 11.3, "rev-vdW-DF2": 11.2, "RPBE": null, "ωB97M-V on a cluster": 11.2}, "spread_in_decades": 0.8}, {"celsius": 1000, "log10_per_second": {"r²SCAN+rVV10": null, "CCSD(T) on a cluster": null, "HSE06-D3(BJ)": 11.4, "rev-vdW-DF2": null, "RPBE": null, "ωB97M-V on a cluster": 11.3}}]}, {"of": "Backwards from the path's end over the saddle.", "rates": [{"celsius": 400, "log10_per_second": {"r²SCAN+rVV10": -3.0, "CCSD(T) on a cluster": -3.6, "HSE06-D3(BJ)": -3.0, "rev-vdW-DF2": -1.8, "RPBE": -1.3, "ωB97M-V on a cluster": -3.1}, "spread_in_decades": 1.8}, {"celsius": 600, "log10_per_second": {"r²SCAN+rVV10": 0.6, "CCSD(T) on a cluster": 0.1, "HSE06-D3(BJ)": 0.6, "rev-vdW-DF2": 1.5, "RPBE": 1.9, "ωB97M-V on a cluster": 0.5}, "spread_in_decades": 1.4}, {"celsius": 800, "log10_per_second": {"r²SCAN+rVV10": 2.8, "CCSD(T) on a cluster": 2.4, "HSE06-D3(BJ)": 2.8, "rev-vdW-DF2": 3.5, "RPBE": 3.9, "ωB97M-V on a cluster": 2.8}, "spread_in_decades": 1.1}, {"celsius": 1000, "log10_per_second": {"r²SCAN+rVV10": 4.4, "CCSD(T) on a cluster": 4.0, "HSE06-D3(BJ)": 4.3, "rev-vdW-DF2": 5.0, "RPBE": 5.3, "ωB97M-V on a cluster": 4.3}, "spread_in_decades": 1.0}]}]}, "notes": ["HSE06-D3(BJ)'s values, and those on a cluster that build on them, are less sure, since the program warned of the adsorbed complex (dispersion reference change)."], "states": {"about": "All of these are r²SCAN+rVV10's, unless a key names another method. An atom's number is its place in the cell, and a bonded neighbour is any atom within about 1.3 times the sum of the covalent radii, which at a saddle can be a mere contact. Energies count from the surface before the step, with any arriving gas far away. An imaginary wavenumber is from DFT's curvature along a direction that the optimiser's model gave, so its size is a lower limit. Stiff vibrations are the harmonic ones above 1300 cm⁻¹, of the atoms around the reacting bonds alone. Bader's charges are left out where their basins were doubtful, and on a slab with covalent bonds between like atoms, where their signs can mislead. Löwdin's are on another scale, and are too positive by the electrons that their orbitals miss, as their mean shows. Atoms' moments are Hirshfeld's. A slab's gap and edges are those of the whole thin slab at its k-points, surface states and underside included, so they aren't the material's own. Those points omit Γ, so they can overstate even the slab's gap, and serve only to compare states. Where a molecule has no bound empty level, its LUMO is a state of its box. The dipole is the whole cell's, and is positive where its positive end is on top.", "in_order": [{"state": "the surface before the step", "is": "a minimum", "bonded_neighbours_Å": {"Si3": "Si4 2.25, Si27 2.40, Si31 2.41", "Si4": "Si3 2.25, Si32 2.42, Si28 2.43"}, "loewdin_charges_e": {"Si3": 0.1, "Si4": -0.06, "mean of all atoms": 0.04}, "moments_muB": {"cell": 0.0, "Si4": -0.17, "Si3": 0.15}, "gap_eV": {"r²SCAN+rVV10": 0.88, "HSE06-D3(BJ)": 1.2}, "band_edges_from_the_vacuum_eV": {"r²SCAN+rVV10": {"highest_filled": -4.82, "lowest_empty": -3.94}, "HSE06-D3(BJ)": {"highest_filled": -4.94, "lowest_empty": -3.75}}, "dipole_e_Å": 0.43}, {"state": "the arriving gas", "is": "a molecule of SiH₂Cl₂", "lengths_Å": {"Si295–Cl296": 2.04}, "stiff_vibrations_per_cm": [2268, 2280], "bonded_neighbours_Å": {"Si295": "H298 1.47, H299 1.47, Cl296 2.04, Cl297 2.04", "Cl296": "Si295 2.04"}, "loewdin_charges_e": {"Si295": 0.97, "Cl296": -0.24, "mean of all atoms": 0.07}, "homo_lumo_gap_eV": {"r²SCAN+rVV10": 7.38, "HSE06-D3(BJ)": 8.03}}, {"state": "the adsorbed complex", "is": "a minimum off the path, the lowest that was found with the gas whole, which may lie at another site", "energy_eV": -0.3, "lengths_Å": {"Si295–Cl296": 2.05, "Cl296–Si3": 3.32, "Si295–Si3": 4.05}, "stiff_vibrations_per_cm": [2267, 2289], "bonded_neighbours_Å": {"Si3": "Si4 2.28, Si27 2.39, Si31 2.42", "Si295": "H298 1.47, H299 1.47, Cl297 2.04, Cl296 2.05", "Cl296": "Si295 2.05"}, "loewdin_charges_e": {"Si3": 0.17, "Si295": 0.95, "Cl296": -0.22, "mean of all atoms": 0.04}, "gap_eV": {"r²SCAN+rVV10": 0.92, "HSE06-D3(BJ)": 1.26}, "dipole_e_Å": 0.68}, {"state": "the path's start", "is": "a minimum", "energy_eV": -0.26, "lengths_Å": {"Si295–Si4": 3.95, "Cl296–Si3": 3.21, "Si295–Cl296": 2.06}}, {"state": "the saddle", "is": "a saddle", "energy_eV": -0.2, "lengths_Å": {"Si295–Si4": 3.08, "Cl296–Si3": 2.44, "Si295–Cl296": 2.16}, "angles_deg": {"Cl296–Si295–Si4": 83, "Si295–Cl296–Si3": 101}, "imaginary_wavenumber_per_cm": 59, "stiff_vibrations_per_cm": [2277, 2326], "bonded_neighbours_Å": {"Si3": "Si4 2.36, Si27 2.41, Si31 2.45, Cl296 2.44", "Si4": "Si3 2.36, Si28 2.47, Si32 2.47", "Si295": "H299 1.46, H298 1.47, Cl297 2.08, Cl296 2.16", "Cl296": "Si295 2.16, Si3 2.44"}, "loewdin_charges_e": {"Si3": 0.27, "Si4": -0.21, "Si295": 0.87, "Cl296": -0.1, "mean of all atoms": 0.04}, "gap_eV": {"r²SCAN+rVV10": 1.06, "HSE06-D3(BJ)": 1.45}, "dipole_e_Å": 0.4}, {"state": "the path's end", "is": "a minimum", "energy_eV": -2.29, "lengths_Å": {"Si295–Si4": 2.33, "Cl296–Si3": 2.09, "Si295–Cl296": 3.84}, "stiff_vibrations_per_cm": [2206, 2219], "bonded_neighbours_Å": {"Si3": "Cl296 2.09, Si4 2.43, Si27 2.43, Si31 2.46", "Si4": "Si295 2.33, Si3 2.43, Si28 2.44, Si32 2.46", "Si295": "H298 1.48, H299 1.48, Cl297 2.07, Si4 2.33", "Cl296": "Si3 2.09"}, "loewdin_charges_e": {"Si3": 0.38, "Si4": -0.01, "Si295": 0.64, "Cl296": -0.24, "mean of all atoms": 0.04}, "gap_eV": {"r²SCAN+rVV10": 1.41, "HSE06-D3(BJ)": 1.84}, "dipole_e_Å": 0.19}]}, "structures": {"about": "Positions in Å of the reacting groups and the atoms that hold them, with the vacuum along +z. The slab is periodic in its plane, so two bonded atoms may be printed a cell apart. The minima and saddles are r²SCAN+rVV10's.", "the path's start": "Si3 8.64 15.08 14.46; Si4 10.87 15.08 14.96; Si27 7.73 13.05 13.57; Si28 11.47 13.14 13.59; Si31 7.80 17.25 13.79; Si32 11.41 17.17 13.82; Si295 8.84 14.94 18.35; Cl296 7.11 15.26 17.27; Cl297 8.33 14.75 20.32; H298 9.44 13.68 17.89; H299 9.70 16.12 18.19", "the saddle": "Si3 8.60 15.07 14.61; Si4 10.92 15.06 15.07; Si27 7.73 13.08 13.56; Si28 11.47 13.16 13.59; Si31 7.80 17.23 13.77; Si32 11.41 17.14 13.83; Si295 9.82 14.79 17.94; Cl296 7.94 15.16 16.96; Cl297 9.07 14.55 19.86; H298 10.32 13.46 17.58; H299 10.63 16.00 18.02", "the path's end": "Si3 8.39 15.06 14.87; Si4 10.82 15.06 14.89; Si27 7.74 13.12 13.56; Si28 11.47 13.13 13.55; Si31 7.80 17.20 13.80; Si32 11.42 17.19 13.81; Si295 11.51 14.95 17.11; Cl296 7.68 15.06 16.83; Cl297 10.96 16.67 18.11; H298 10.89 13.79 17.80; H299 12.98 14.83 17.21"}, "run_times": ["relaxations with the learned potential PET-MAD and D3(BJ) (294 atoms): 118 s on 8 vCPUs (AMD EPYC).", "search for the step's paths with the learned potential PET-MAD and D3(BJ) (299 atoms): 2,324 s on 16 vCPUs (AMD EPYC).", "r²SCAN+rVV10 relaxation in our DFT code, with the learned potential PET-MAD choosing the steps, 2 runs (294 atoms): 237 to 289 s each on 16 vCPUs (AMD EPYC).", "a run of our DFT code that needed more memory, 3 runs (294 to 299 atoms): 167 to 251 s each on 16 vCPUs (AMD EPYC).", "r²SCAN+rVV10 single point in our DFT code, with a search for lower electronic states, 7 runs (294 to 299 atoms): 241 to 1,116 s each on 32 vCPUs (AMD EPYC, Intel Xeon).", "r²SCAN+rVV10 relaxation of a molecule in our DFT code, with the learned potential PET-MAD choosing the steps (5 atoms): 17 s on 8 vCPUs (AMD EPYC).", "r²SCAN+rVV10 single point of a molecule in our DFT code, with a search for lower electronic states (5 atoms): 21 s on 8 vCPUs (AMD EPYC).", "r²SCAN+rVV10 search for saddles and their ends in our DFT code, with the learned potential PET-MAD choosing the steps (299 atoms): 3,810 s on 32 vCPUs (AMD EPYC).", "r²SCAN+rVV10 relaxation in our DFT code, with the learned potential PET-MAD choosing the steps, 2 runs (299 atoms): 389 to 576 s each on 32 vCPUs (AMD EPYC).", "rev-vdW-DF2 single point of a molecule in our DFT code, with a search for lower electronic states (5 atoms): 11 s on 8 vCPUs (AMD EPYC).", "RPBE single point of a molecule in our DFT code, with a search for lower electronic states (5 atoms): 7 s on 8 vCPUs (AMD EPYC).", "HSE06-D3(BJ) single point of a molecule in our DFT code, with a search for lower electronic states (5 atoms): 16 s on 8 vCPUs (AMD EPYC).", "rev-vdW-DF2 single point in our DFT code, with a search for lower electronic states (294 atoms): 300 s on 32 vCPUs (AMD EPYC).", "RPBE single point in our DFT code, with a search for lower electronic states (294 atoms): 329 s on 32 vCPUs (AMD EPYC).", "HSE06-D3(BJ) single point in our DFT code, with a search for lower electronic states (294 atoms): 73 s on one H200.", "rev-vdW-DF2 single points on 3 structures in our DFT code, with a search for lower electronic states (299 atoms): 624 s on 32 vCPUs (AMD EPYC).", "RPBE single points on 3 structures in our DFT code, with a search for lower electronic states (299 atoms): 1,467 s on 16 vCPUs (AMD EPYC).", "HSE06-D3(BJ) single points on 3 structures in our DFT code, with a search for lower electronic states (299 atoms): 143 s on one H200.", "r²SCAN+rVV10 force constants by finite differences in our DFT code, 4 runs (294 to 299 atoms): 1,697 to 3,674 s each on 16 vCPUs (AMD EPYC, Intel Xeon).", "r²SCAN+rVV10 force constants by finite differences in our DFT code (5 atoms): 58 s on 8 vCPUs (AMD EPYC).", "single points of a molecule or a capped cluster in HSE06-D3(BJ), ωB97M-V, r²SCAN+rVV10, in a triple-zeta basis, in our DFT code, 5 runs (5 to 26 atoms): 3 to 51 s each on 8 vCPUs (AMD EPYC).", "CCSD(T) of a molecule or a capped cluster in a triple-zeta basis, with MP2 in a quadruple-zeta one, in our DFT code, 4 runs (21 to 26 atoms): 79 to 330 s each on 32 vCPUs (AMD EPYC).", "CCSD(T) of a molecule or a capped cluster in a triple-zeta basis, with MP2 in a quadruple-zeta one, in our DFT code (5 atoms): 5 s on 8 vCPUs (AMD EPYC)."]}